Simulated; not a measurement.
{"formula": "Na7Co2O6", "space_group": "Cc", "property": "relaxed structure and formation energy", "method": {"name": "r²SCAN+U (U = 2.3 eV on Co)", "program": "dft", "known_error": "On oxides and halides with a U in our tests, it missed measured formation enthalpies by 0.03 eV per atom and volumes by 1% on average. Its competing phases and elements may have used one too. Put on one zero, their energies agreed within 0.13 meV per atom in nine of ten, but about one magnetic run in fifty ended in another state."}, "notes": ["A learned potential took the relaxation's first steps, and DFT finished it. No distortion of lower symmetry was looked for, except any that an order of spins or orbitals brings, so the crystal may be unstable against one.", "The hull is built from a list of measured and predicted phases of these elements, in the same method. Most of those were relaxed by a learned potential and then loosely by DFT, which in a few left the potential's cell as it was.", "The energies of the metals with a U, and of O₂, F₂ and Cl₂, each have a shift that is fitted to measured formation enthalpies.", "A label such as Na1 counts that element's sites, in the structure's order.", "The formation energy is relative to bcc Na, Co's fitted energy and O₂'s fitted energy.", "In our tests on oxides, the gap in r²SCAN with a U missed measured ones by 0.5 eV on average, and was about as often too wide as too narrow.", "r²SCAN+U can choose the wrong magnetic order, or give one to a crystal that really has none.", "With a U, an order of the d orbitals can distort a crystal far more than it really does."], "caution": "Some of these results are doubtful; see the notes after them.", "structure": {"cell": {"a": 14.459, "b": 5.753, "c": 10.585, "beta": 105.13}, "sites": [["Na", "4a", 0, 0.0324, 0], ["Na", "4a", 0.0499, 0.4597, 0.3904], ["Na", "4a", 0.1027, 0.0993, 0.7853], ["Na", "4a", 0.205, 0.1276, 0.5387], ["Na", "4a", 0.2639, 0.4316, 0.943], ["Na", "4a", 0.3257, 0.1394, 0.3439], ["Na", "4a", 0.4369, 0.0944, 0.0955], ["Co", "4a", 0.143, 0.3868, 0.1564], ["Co", "4a", 0.3893, 0.3858, 0.7317], ["O", "4a", 0.09, 0.3178, 0.6037], ["O", "4a", 0.1438, 0.234, 0.9979], ["O", "4a", 0.1732, 0.264, 0.3207], ["O", "4a", 0.3649, 0.2704, 0.5702], ["O", "4a", 0.3855, 0.2264, 0.8747], ["O", "4a", 0.4376, 0.3318, 0.2693]], "relaxed_in": "r²SCAN+U (U = 2.3 eV on Co)", "before_relaxation": {"source": "a measured one from the Crystallography Open Database", "space_group": "C2/c", "cell": {"a": 14.603, "b": 5.813, "c": 10.586, "beta": 104.97}, "sites": [["Na", "4e", 0, 0.0718, 0.25], ["Na", "8f", 0.0603, 0.3633, 0.6507], ["Na", "8f", 0.167, 0.4054, 0.4053], ["Na", "8f", 0.2239, 0.0334, 0.806], ["Co", "8f", 0.1238, 0.1159, 0.039], ["O", "8f", 0.0958, 0.2322, 0.8764], ["O", "8f", 0.1205, 0.2742, 0.1872], ["O", "8f", 0.1733, 0.1696, 0.5803]]}}, "values": {"formation_energy_eV_per_atom": -1.452, "energy_above_hull_meV_per_atom": 5, "band_gap_eV": 1.18, "gap_is_direct": false, "least_direct_gap_eV": 1.31, "density_g_per_cm3": 2.93, "volume_Å3_per_atom": 14.17, "magnetic_order": "ferrimagnetic", "kind_of_order_is_decided_in_this_method": true, "net_moment_μB_per_formula_unit": 1.0, "dimensions_of_bonding": 3, "is_polar": true, "nearest_neighbours_Å": {"Co–O": 1.77, "Na–O": 2.24}, "neighbours": {"Na1 and Na2": "5 O at 2.33 to 2.79 Å [distorted NaO₅ square pyramid]", "Na3, Na4, Na6 and Na7": "4 O at 2.24 to 2.43 Å [NaO₄, with angles of 87 to 131°]", "Na5": "4 O at 2.28 to 2.42 Å [NaO₄, with angles of 87 to 127°]", "Co1": "3 O (1 at 1.82, 1 at 1.89 and 1 at 1.90 Å) [CoO₃ trigonal plane]", "Co2": "3 O (1 at 1.77 and 2 at 1.78 Å) [CoO₃ trigonal plane]", "O1, O2, O3, O4 and O5": "1 Co at 1.78 to 1.90 Å and 5 Na at 2.24 to 2.57 Å", "O6": "1 Co at 1.77 Å and 5 Na at 2.27 to 2.79 Å"}, "shortest_distances_of_other_pairs_Å": {"Na–Na": 2.91, "Na–Co": 2.92, "Co–Co": 3.68}, "lowest_mixture_of_other_formulas": [{"formula": "Na4CoO3", "space_group": "Cc", "share_of_atoms": 0.533, "formation_energy_eV_per_atom": -1.418}, {"formula": "Na3CoO3", "space_group": "P-1", "share_of_atoms": 0.467, "formation_energy_eV_per_atom": -1.502, "structure_is_from": "the Materials Project"}], "energy_above_that_mixture_meV_per_atom": 5}, "measured": ["Measured at an unlisted temperature, in space group C2/c: a = 14.603 Å, b = 5.813 Å, c = 10.586 Å and β = 104.97° (Sofin et al., Solid State Sciences 6, 1163, 2004; COD 1534980). The relaxed volume is 2.1% smaller. The relaxed crystal is less symmetric than the measured one: its cell's shape differs by strains of up to 0.7%, and its atoms are displaced by up to 0.12 Å.", "Measured on Na7Co2O6 (C2/c): volume 14.47 Å³/atom (diffraction)."], "notes_on_the_results": {"notes": ["The crystal's relaxation began in space group C2/c with 30 atoms in the primitive cell, and didn't keep that symmetry.", "Through its 4 to 5 O, each Na shares edges with 4 to 7 Na and 0 to 1 Co, and corners with 6 to 8 Na (Na–O–Na 78 to 166°) and 3 to 4 Co. Through its 3 O, each Co shares an edge with 1 Na, and corners with 13 Na.", "No other structure of this formula was found to lie lower.", "Occupations of the d shells' natural orbitals, out of 1 for each spin, with U = 2.3 eV on Co: Co1, majority 1.00 × 2, 0.99 × 2, 0.94 and minority 0.99, 0.86, 0.25, 0.15, 0.09; Co2, majority 1.00 × 2, 0.99 × 2, 0.97 and minority 0.94, 0.38, 0.37, 0.21, 0.19.", "The electrons with a U may settle in several states, and this is the lowest that a search found in this cell. The orbitals with a U have less symmetry than the starting structure, and the atoms were free to follow.", "The band gap runs from the top of the valence bands at the zone-boundary point k = (0.5, 0.5, 0) in the majority spin to the bottom of the conduction bands at the zone-boundary point k = (1, 0, 0) in the other. The least direct gap within one spin lies at the zone-boundary point k = (1, 0, 0). Here k is in the reciprocal axes of the conventional cell."]}, "run_times": {"relaxation_and_ground_state": ["The learned potential PET-OMat, first guess at the structure, which DFT may not use (30 atoms): 11 s on 4 vCPUs (AMD EPYC).", "r²SCAN+U single point, 16 runs (spin-polarised): from 26 s (30 atoms, 24 k-points) to 10 min (60 atoms, 50 k-points, light settings) on 16 vCPUs, summing to 42 min.", "r²SCAN+U single point (60 atoms, 50 k-points, spin-polarised, light settings): 5.9 min on 32 vCPUs (AMD EPYC).", "r²SCAN+U search for the lowest filling of the orbitals, 3 runs (30 atoms, 9 k-points, spin-polarised, light settings): 43 s to 6.2 min each on 4 vCPUs, summing to 12 min.", "r²SCAN+U relaxation, 3 runs (30 atoms, spin-polarised): from 3.6 min (108 k-points, 6 steps) to 14 min (108 k-points, 11 steps) on 16 vCPUs (AMD EPYC), summing to 30 min.", "r²SCAN+U relaxation (60 atoms, 60 k-points, spin-polarised, 16 steps): 2.6 h on 32 vCPUs (AMD EPYC).", "r²SCAN+U single point, 25 runs: from 9 s (30 atoms, 16 k-points, spin-polarised, light settings) to 2.4 min (30 atoms, 108 k-points, spin-polarised) on 16 vCPUs, summing to 16 min.", "r²SCAN+U single point, 6 runs (30 atoms, light settings): from 24 s (16 k-points) to 35 s (16 k-points, spin-polarised) on 4 vCPUs (Intel Xeon), summing to 3.1 min.", "r²SCAN+U single point, with its SCF unconverged (60 atoms, 50 k-points, spin-polarised, light settings): 2.9 min on 16 vCPUs (AMD EPYC).", "r²SCAN+U relaxation, 2 runs (30 atoms, spin-polarised): 16 s (24 k-points, 3 steps) and 3.2 min (50 k-points, 10 steps) on 16 vCPUs.", "r²SCAN+U relaxation, with its SCF unconverged (60 atoms, 60 k-points, spin-polarised): 7.1 min on 16 vCPUs (AMD EPYC).", "r²SCAN+U single point with band energies, 2 runs (30 atoms, 108 k-points, spin-polarised): 2.6 min (bands at 33 k-points) and 3.2 min (bands at 54 k-points) on 16 vCPUs (Intel Xeon).", "Together these used 116 vCPU-hours."]}}